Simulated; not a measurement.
{"fragment": "Al(CH3)3", "formula": "AlC3H9", "face": "η₂-CuAl(001)", "about": "Part of a network of reactions for the thermal atomic layer deposition of CuAl on itself. The slab was cut from the crystal at rev-vdW-DF2's lattice (a = 12.064, b = 4.085, c = 6.914 Å), and is 11.3 Å thick, with its lowest 70% of atoms held and Al and Cu outermost. That cell is monoclinic, with β = 124.9°. In rev-vdW-DF2 it had the lowest surface energy of 43 endings of 6 low-index faces that aren't polar, each in its smallest cell, at chemical potentials midway between those of the film's equilibria with its two neighbouring solids. In rev-vdW-DF2's tests of this slab with Cl, CO and an adatom, a finer k-mesh than the energies' moved an energy of adsorption by up to 0.02 eV (1.6%), a wider cell (where the site was the same) by 0.01 eV (1.1%), and more held layers by 0.05 eV (3.6%), where the percentages are of those energies' mean size. The film is taken to be this form of the crystal, though it may grow in another, or be amorphous.", "method": "Plane-wave PAW DFT. rev-vdW-DF2 made the structures and vibrations, from starts that learned potentials proposed, and r²SCAN+rVV10, optB88-vdW and RPBE are single points on those structures. optB88-vdW is close kin to rev-vdW-DF2, so their agreement shows little, and RPBE has no dispersion, so it binds large fragments too weakly. A star marks what is adsorbed. Each fragment is alone in its cell on a clean face, where a film that grows is crowded and rough. Energies are electronic, with no zero-point energy unless they say so. The slab is Al60Cu55, with its lowest 80 atoms held, in a cell of 1.23 nm² by 30 Å, with a dipole correction. Its k-mesh is 2×2 shifted for structures and 3×3 shifted for energies, which are extrapolated from a Gaussian smearing of 0.2 eV. Each energy had a search for lower electronic states. rev-vdW-DF2's also tested for a magnet, and the other methods have spin only where it found one. Free molecules and solids were relaxed in rev-vdW-DF2 too, in cells and meshes of their own, and each method has one cutoff for them and the slab. Atoms count as bonded within 1.22 times the sum of their covalent radii plus 0.1 Å, and hollows of different stacking aren't told apart. Wavenumbers are with the slab held still, so by the reduced mass the stretch of a bond to one of its atoms is too low, by up to about half where that atom is much the lighter.", "search": "The learned potential PET-MAD relaxed 112 starts, which were made by bringing the free molecule down onto the face, and as that could put its centre on the slab, 48 more that were docked. It then tried 64 changes to the lowest. Another learned potential relaxed 144 more starts. DFT relaxed 5 of the proposed structures.", "known_errors": ["Against 9 binding energies of H, O and small molecules on Ru, Rh and Ir, derived from measurements, the mean absolute error was 0.33 eV (29% of the mean size) in rev-vdW-DF2, 0.49 (43%) in r²SCAN+rVV10, 0.33 (29%) in optB88-vdW and 0.29 (25%) in RPBE. In rev-vdW-DF2, all of them were too strong. RPBE's error is mostly that of NH₃ and two alkanes, which it binds too weakly or not at all. In rev-vdW-DF2, 7 differences between them of over 0.2 eV (0.61 on average) were 25% off, and 100% had the right sign. So rev-vdW-DF2 missed our pass mark (0.2 eV and 25%, with differences under 50% off and 85% right in sign). Trends between faces are barely tested. No measured case had a halogen, a precursor or a large ligand, or was on Mo or a compound.", "In all 26 whole reactions that were checked against tabulated enthalpies (of metal halides, carbonyls and RuO₄), all four methods put the way from the gaseous precursor to the film too far uphill, by a mean 1.6 to 1.9 eV a molecule (47% to 57% of the mean size). Their spread doesn't show this error, and how it's shared among the steps is unknown.", "A random 75 early fragments were searched again, about three times as hard and from another seed. In rev-vdW-DF2 that found a state over 0.1 eV lower (3% of a mean formation energy) in 6 of them, by at most 0.8 eV. The larger ones among them had had about 50 to 65 starts on PET-MAD, where later ones have 112."], "adsorption_energy_eV": {"reaction": "Al(CH3)3(g) → Al(CH3)3*", "rev-vdW-DF2": -1.25, "r²SCAN+rVV10": -1.51, "optB88-vdW": -1.26, "RPBE": -0.37, "range": "1.14 eV, 104% of their mean size (0.26 eV without RPBE)", "signs": "agree"}, "formation_energy_eV": {"reaction": "Al(solid) + 3 CH4(g) → Al(CH3)3* + 1.5 H2(g)", "rev-vdW-DF2": 0.75, "r²SCAN+rVV10": 0.66, "optB88-vdW": 0.56, "RPBE": 1.74, "range": "1.18 eV, 127% of their mean size (0.19 eV without RPBE)", "signs": "agree"}, "desorption": {"about": "Whole, by detailed balance with an ideal gas, assuming that every collision sticks with no barrier, on 15 sites a nm². It may react sooner. The adsorbate's atoms vibrate harmonically on a rigid slab, with imaginary modes and those under 50 cm⁻¹ raised to that, which understates the entropy of what is loosely bound.", "°C": [200, 300, 400], "rev-vdW-DF2_zero_point_change_on_adsorbing_eV": 0.03, "free_energy_of_adsorption_at_10_Pa_eV": {"rev-vdW-DF2": [0.16, 0.45, 0.73], "r²SCAN+rVV10": [-0.1, 0.19, 0.47], "optB88-vdW": [0.15, 0.44, 0.72]}, "log10_rate_constant_per_s": {"rev-vdW-DF2": [5.7, 7.9, 9.4], "r²SCAN+rVV10": [2.9, 5.6, 7.4], "optB88-vdW": [5.6, 7.8, 9.3], "range": [2.8, 2.3, 2.0]}, "unbound_at_this_structure_or_too_weakly_bound_for_a_rate_in": ["RPBE"]}, "in_rev-vdW-DF2": {"bonded": "Al to 2 Al and 1 Cu; C to 1 Al (×2)", "bonds_to_the_slab_Å": {"Al1–Cu(s)": [2.37], "Al1–Al(s)": [2.73, 2.73], "C6–Al(s)": [2.18], "C10–Al(s)": [2.19]}, "own_bonds_Å": {"Al1–C2": 1.97, "Al1–C6": 2.2, "Al1–C10": 2.2}, "bader_charge_e": -0.28, "bader_charges_e": {"Al1": 2.1, "C2": -0.69, "C6": -0.9, "C10": -0.9}, "work_function_eV": {"clean": 4.09, "with_it": 3.82}, "d_band_centre_of_the_bonded_atoms_when_clean_eV": -3.45, "largest_move_of_a_slab_atom_Å": 0.26, "wavenumbers_cm-1": "77 84 105 114 143 170 185 190 196 213 224 288 382 385 464 506 609 611 638 666 676 1175 1189 1207 1371 1372 1379 1387 1400 1409 2891 2897 2925 2929 2934 2999 3005 3008 3009", "poses_and_their_eV_above_it_on_the_structures_mesh": [["Al to 2 Al and 1 Cu; C to 1 Al (×2)", 0.0], ["Al to 1 Al and 1 Cu; C to 1 Al", 0.03], ["Al to 2 Al and 1 Cu; C to 1 Al", 0.03], ["Al to 3 Al and 2 Cu; C to 1 Al (×2)", 0.17]], "structure_Å": "Al1 0.00 0.00 2.03; C2 -0.49 -0.84 3.74; H3 -1.59 -0.93 3.82; H4 -0.14 -0.26 4.61; H5 -0.07 -1.85 3.81; C6 -0.90 1.99 2.30; H7 0.02 2.15 2.90; H8 -1.72 1.79 2.99; H9 -1.05 3.01 1.89; C10 2.18 0.18 2.30; H11 2.38 -0.63 3.01; H12 3.15 0.50 1.89; H13 1.89 1.08 2.88; Cu(s) -0.47 -0.80 -0.15; Al(s) 1.99 -0.53 0.24; Al(s) -1.42 1.49 0.24"}, "run_times": ["a search for a fragment's poses with the learned potential PET-MAD (128 atoms): 1,718 s on 16 vCPUs (Intel Xeon).", "relaxations with a learned potential, and not DFT (128 atoms): 52 s on one shared H100.", "rev-vdW-DF2 relaxation of a slab, 6 runs (115 to 128 atoms): 109 to 447 s each on 16 vCPUs (AMD EPYC, Intel Xeon).", "rev-vdW-DF2 single point on a slab, with a search for lower electronic states, 4 runs (115 to 128 atoms): 36 to 753 s each on 16 vCPUs (AMD EPYC, Intel Xeon).", "r²SCAN+rVV10 single point on a slab, with a search for lower electronic states, 2 runs (115 to 128 atoms): 228 to 241 s each on 16 vCPUs (AMD EPYC).", "optB88-vdW single point on a slab, with a search for lower electronic states, 2 runs (115 to 128 atoms): 106 to 135 s each on 16 vCPUs (AMD EPYC, Intel Xeon).", "RPBE single point on a slab, with a search for lower electronic states, 2 runs (115 to 128 atoms): 85 to 181 s each on 16 vCPUs (AMD EPYC, Intel Xeon).", "rev-vdW-DF2 force constants of an adsorbate by finite differences in the DFT code, 3 runs (128 atoms): 792 to 2,143 s each on 16 vCPUs (AMD EPYC, Intel Xeon)."]}